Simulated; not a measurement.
{"formula": "NaLiTeCl6", "space_group": "P-31c", "property": "refractive index and optical absorption", "method": {"name": "r²SCAN with spin–orbit coupling, by independent particles, with the shift that would give HSE06's gap without the coupling, and without excitons, local fields or phonons", "program": "dft", "known_error": "In our tests it missed 15 measured gaps of compounds of Tl, Pb or Bi by 0.4 eV on average, mostly too low, and eight refractive indices were 4% too high."}, "notes": ["Each transition is smeared by 0.1 eV, which limits how well an onset is placed.", "The onsets share the error of HSE06's gap. In our tests on 150 semiconductors to which it gave 1 to 4 eV, HSE06 missed the measured gap by 0.3 eV on average, and was up to about 1 eV too narrow in ionic ones.", "The remaining notes are on the crystal's structure and ground state.", "The gap of a halide in r²SCAN+rVV10 is typically 25 to 35% too narrow, by our tests.", "With spin–orbit coupling a gap in r²SCAN+rVV10 is usually too narrow, so it needn't be nearer the real one than the gap without."], "values": {"refractive_index_at_long_wavelengths": 2.05, "electronic_permittivity": 4.21, "refractive_index_at_589_nm": 2.17, "refractive_index_at_589_nm_by_polarisation": {"across c": 2.18, "along c": 2.15}, "birefringence_at_long_wavelengths": 0.032, "birefringence_at_589_nm": 0.037, "abbe_number": 11, "onset_of_direct_absorption_at_1_per_μm_eV": 3.66, "onset_above_band_gap_eV": 0.07, "onset_of_direct_absorption_at_10_per_μm_eV": 3.66, "direct_absorption_at_589_nm_per_μm": 0, "efficiency_of_an_ideal_solar_cell_0.5_μm_thick_by_direct_absorption_percent": 0.7}, "structure": {"cell": {"a": 6.484, "c": 12.109}, "sites": [["Na", "2b", 0, 0, 0], ["Li", "2c", "1/3", "2/3", 0.25], ["Te", "2d", "2/3", "1/3", 0.25], ["Cl", "12i", -0.0018, 0.354, 0.6303]], "relaxed_in": "r²SCAN+rVV10", "starting_structure": "a calculated one from the Alexandria database"}, "ground_state": {"method": "r²SCAN+rVV10", "program": "dft", "energy_above_hull_meV_per_atom": 9, "magnetic_order": "none"}, "notes_on_the_results": {"notes": ["Every transition is moved up by 0.56 eV, which without the coupling would make the least direct gap 4.00 eV, as in HSE06. The coupling narrows r²SCAN's least direct gap by 0.34 eV, to 3.10 eV, which the shift makes 3.66 eV. It narrows r²SCAN's band gap by 0.36 eV, and the same change turns the 3.94 eV in HSE06 into 3.59 eV.", "Up to 11 eV, the mean ε₂, smoothed by 0.1 eV, has peaks of 6.0 at 3.7 eV, 9.1 at 4.4 eV and 6.2 at 6.0 eV.", "Without the coupling, by the same functional and shift, absorption would reach 1 per μm at 4.00 eV, which is 0.06 eV above its band gap of 3.94 eV; the index at 589 nm would be 2.16; the Abbe number would be 12.1; a film's efficiency would be 0.0%."]}, "run_times": {"this_property": ["r²SCAN single point, 2 runs (18 atoms): 12 s (32 k-points) and 21 s (108 k-points) on 4 vCPUs (Intel Xeon).", "r²SCAN single point with band energies, 2 runs (18 atoms, 32 k-points): 12 s (bands at 32 k-points) and 20 s (bands at 55 k-points) on 16 vCPUs (Intel Xeon).", "r²SCAN single point with band energies (18 atoms, 32 k-points, bands at 15 k-points): 18 s on 4 vCPUs (Intel Xeon).", "HSE06 single point with band energies (18 atoms, 18 k-points, bands at 5 k-points): 37 s on 16 vCPUs (Intel Xeon).", "r²SCAN+SOC single point with band energies (18 atoms, 32 k-points, with a search for the band edges over many further k-points): 15 s on 16 vCPUs (Intel Xeon).", "r²SCAN+SOC single point with independent-particle optics (18 atoms, 75 k-points, 2,025-point k-mesh for the optics, 302 bands): 18 min on 16 vCPUs (Intel Xeon).", "r²SCAN single point with independent-particle optics (18 atoms, 75 k-points, 2,025-point k-mesh for the optics, 151 bands): 74 s on 16 vCPUs (Intel Xeon).", "r²SCAN single point with independent-particle optics (18 atoms, 48 k-points, 151 bands, k·p interpolation between the k-points): 76 s on 4 vCPUs (Intel Xeon).", "Together these used 5.6 vCPU-hours."]}}